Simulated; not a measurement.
{"formula": "ScWRu2", "space_group": "P4/mmm", "property": "electric field gradients and quadrupole couplings", "method": {"name": "r²SCAN", "program": "dft", "known_error": "In our tests on 74 crystals, 83 quadrupole couplings of various elements lay typically 10% from the measured ones, and within 25% four times in five, though small ones can be far off."}, "notes": ["The gradients are for atoms at rest. Vzz is the tensor's principal value of largest size. A coupling is the size of eQVzz/h, for the isotope's tabulated quadrupole moment Q (Stone, IAEA, INDC(NDS)-0833, 2021).", "Spin–orbit coupling is left out, which can move the gradients at and beside W. In our tests it moved some heavy elements' by next to nothing, and Bi's in Bi₂Se₃ by over half.", "We haven't compared a gradient at W with measurement, so the known error doesn't cover it."], "caution": "Some of these results are doubtful; see the notes after them.", "structure": {"cell": {"a": 3.097, "c": 6.43}, "sites": [["Sc", "1a", 0, 0, 0], ["W", "1b", 0, 0, 0.5], ["Ru", "2h", 0.5, 0.5, 0.2589]], "relaxed_in": "r²SCAN", "starting_structure": "a calculated one from the Alexandria database"}, "values": {"sites": {"Sc": {"Vzz_1e21_V_per_m2": 0.02}, "W": {"Vzz_1e21_V_per_m2": 0.7, "asymmetry": 0.0}, "Ru": {"Vzz_1e21_V_per_m2": 4.16, "asymmetry": 0.0, "isotope": "101Ru", "quadrupole_coupling_size_MHz": 46.2, "highest_NQR_line_MHz": 13.9}}}, "ground_state": {"method": "r²SCAN", "program": "dft", "energy_above_hull_meV_per_atom": 96, "magnetic_order": "none"}, "notes_on_the_results": {"notes": ["At Sc, a coarser mesh of k-points changes the gradient by 44%.", "At W and Ru, a coarser mesh of k-points may change the gradient by up to a quarter, or by 0.04 × 10²¹ V/m² where it is small.", "At Sc the asymmetry comes out as 0.00, with Vzz along c, and 45Sc's coupling and highest NQR line as 0.116 and 0.025 MHz. Only Vzz is given as a value, and it shows only that the gradient is near zero, since in a metal so small a one may be mostly the k-mesh's noise."]}, "run_times": {"this_property": ["r²SCAN single point with electric field gradients (4 atoms, 15,552 k-points): 25 s on 16 vCPUs (Intel Xeon).", "r²SCAN single point with electric field gradients (4 atoms, 6,084 k-points): 53 s on 4 vCPUs (Intel Xeon).", "Together these used 10 vCPU-minutes."]}}